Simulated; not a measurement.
{"formula": "Zn2In2O5", "space_group": "R3m", "property": "Bader charges", "method": {"name": "r²SCAN, with Bader's analysis of the density", "program": "our DFT code", "known_error": "In our tests on over 100 crystals, our DFT code's and VASP's mean charges of an element differed by 0.01 e in the median, and by about 0.3 e at most, in perchlorates, where our DFT code's match a calculation with all the electrons."}, "notes": ["A Bader charge is not an oxidation state: in a salt it's usually smaller, and in an alloy it also counts how the atoms share the space.", "Our own script averages the atoms' charges, and gives any maximum of the density on a bond between two like atoms of a non-metal or metalloid to those atoms.", "The remaining notes are on the crystal's structure and ground state.", "The gap of an oxide of Zn, Cd, In or tetravalent Sn in r²SCAN is often half the real one."], "structure": {"cell": {"a": 3.433, "c": 34.108}, "sites": [["Zn", "3a", 0, 0, 0], ["Zn", "3a", 0, 0, 0.1592], ["In", "3a", 0, 0, 0.4132], ["In", "3a", 0, 0, 0.5793], ["O", "3a", 0, 0, 0.0805], ["O", "3a", 0, 0, 0.2165], ["O", "3a", 0, 0, 0.3495], ["O", "3a", 0, 0, 0.4772], ["O", "3a", 0, 0, 0.9429]], "relaxed_in": "r²SCAN", "starting_structure": "a calculated one from the Alexandria database"}, "values": {"mean_charges_e": {"Zn": 1.29, "In": 1.94, "O": -1.29}, "mean_basin_volumes_Å3": {"Zn": 11.0, "In": 12.5, "O": 13.8}}, "ground_state": {"method": "r²SCAN", "program": "our DFT code", "energy_above_hull_meV_per_atom": 94, "magnetic_order": "none"}, "run_times": {"this_property": ["Our DFT code, r²SCAN single point with Bader charges (9 atoms, 432 k-points): 14 s on 4 vCPUs (AMD EPYC)."]}}